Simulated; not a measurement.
{"formula": "FePd5Pt2", "space_group": "Pbam", "property": "relaxed structure and formation energy", "method": {"name": "r²SCAN", "program": "dft", "known_error": "On magnetic metals in our tests, it missed measured formation enthalpies by 0.08 eV per atom and volumes by 2% on average. Its competing phases and elements may have used any of our builds. Put on one zero, their energies agreed within 0.13 meV per atom in nine of ten, but about one magnetic run in fifty ended in another state."}, "notes": ["A learned potential took the relaxation's first steps, and DFT finished it. No distortion of lower symmetry was looked for, except any that an order of spins or orbitals brings, so the crystal may be unstable against one.", "The values with spin–orbit coupling rest on a further run, with no atom moved and the spins started along c. All the others leave it out.", "The hull is built from a list of measured and predicted phases of these elements, in the same method. Most of those were relaxed by a learned potential and then loosely by DFT, which in a few left the potential's cell as it was.", "In our tests the cohesive energies of 22 transition metals missed by 0.4 eV per atom on average, and a compound carries its elements' errors in proportion.", "The states at the Fermi level are averaged over about 0.1 eV.", "A label such as Pd1 counts that element's sites, in the structure's order.", "The formation energy is relative to ferromagnetic bcc Fe, fcc Pd (ferromagnetic in r²SCAN, unlike the real metal; the moments lower that metal by about 10 meV per Pd atom) and fcc Pt.", "Our list of phases has no other structure of this formula, so none was compared.", "r²SCAN puts the magnetic metals Cr, Fe and Co too low in energy beside many of their compounds, so one that has been made can seem unstable, most of all where that element is among its competing phases. In our tests, the formation energies of CoSb, Co₂P, Zr₂Co, HfCo₂, FeGe, FeSi and Cr₃Si lay about 0.1 to 0.2 eV per atom above measured ones, but those of Pt's alloys with Cr or Fe (CrPt₃, FePt, FePt₃ and Fe₃Pt) lay about as far below.", "r²SCAN can give a metal moments that are too large, or that the real one lacks, and can choose the wrong order."], "structure": {"cell": {"a": 5.502, "b": 11.033, "c": 3.887}, "sites": [["Fe", "2a", 0, 0, 0], ["Pd", "2c", 0, 0.5, 0], ["Pd", "4g", -0.0045, 0.2449, 0], ["Pd", "4h", 0.2528, 0.8757, 0.5], ["Pt", "4h", 0.2406, 0.1205, 0.5]], "relaxed_in": "r²SCAN", "before_relaxation": {"source": "a calculated one from the Alexandria database", "space_group": "Pbam", "cell": {"a": 5.578, "b": 11.18, "c": 3.881}, "sites": [["Fe", "2a", 0, 0, 0], ["Pd", "2c", 0, 0.5, 0], ["Pd", "4g", 0.0006, 0.2451, 0], ["Pd", "4h", 0.2477, 0.8768, 0.5], ["Pt", "4h", 0.2449, 0.1213, 0.5]]}}, "values": {"formation_energy_eV_per_atom": -0.139, "energy_above_hull_meV_per_atom": 8, "cohesive_energy_eV_per_atom": 4.71, "band_gap_eV": 0.0, "states_at_fermi_level_per_eV_per_atom": 0.86, "unenhanced_sommerfeld_coefficient_mJ_per_K2_per_mol_of_atoms": 2.03, "density_g_per_cm3": 13.77, "volume_Å3_per_atom": 14.75, "magnetic_order": "ferromagnetic", "kind_of_order_is_decided_in_this_method": true, "net_moment_μB_per_formula_unit": 5.79, "formation_energy_with_spin_orbit_eV_per_atom": -0.135, "band_gap_with_spin_orbit_eV": 0.0, "states_at_fermi_level_with_spin_orbit_per_eV_per_atom": 0.88, "dimensions_of_bonding": 3, "is_polar": false, "nearest_neighbours_Å": {"Fe–Pd": 2.7, "Fe–Pt": 2.7, "Pd–Pt": 2.7, "Pd–Pd": 2.72}, "neighbours": {"Fe": "4 Pt at 2.70 Å and 8 Pd (2 at 2.70, 2 at 2.75 and 4 at 2.76 Å) [cuboctahedron]", "Pd1": "6 Pd (4 at 2.74 and 2 at 2.82 Å), 2 Fe at 2.75 Å and 4 Pt at 2.75 Å [cuboctahedron]", "Pd2": "1 Fe at 2.70 Å, 7 Pd at 2.72 to 2.82 Å and 4 Pt (2 at 2.73 and 2 at 2.82 Å) [cuboctahedron]", "Pd3": "4 Pt at 2.70 to 2.82 Å, 6 Pd (2 at 2.72, 2 at 2.74 and 2 at 2.79 Å) and 2 Fe at 2.76 Å [cuboctahedron]", "Pt": "2 Fe at 2.70 Å and 10 Pd at 2.70 to 2.82 Å [cuboctahedron]"}, "shortest_distances_of_other_pairs_Å": {"Pt–Pt": 3.75, "Fe–Fe": 3.89}, "lowest_mixture_of_other_formulas": [{"formula": "FePd6Pt2", "space_group": "P4_2/mnm", "share_of_atoms": 0.787, "formation_energy_eV_per_atom": -0.135, "structure_is_by_analogy": true}, {"formula": "FePd8", "space_group": "I4/mmm", "share_of_atoms": 0.113, "formation_energy_eV_per_atom": -0.104, "structure_is_from": "OQMD"}, {"formula": "FePt3", "space_group": "Pm-3m", "share_of_atoms": 0.1, "formation_energy_eV_per_atom": -0.297, "structure_is_from": "the Materials Project"}], "energy_above_that_mixture_meV_per_atom": 8}, "run_times": {"relaxation_and_ground_state": ["The learned potential PET-OMat, first guess at the structure, which DFT may not use (16 atoms): 10 s on 4 vCPUs (AMD EPYC).", "r²SCAN single point, 2 runs (16 atoms): 43 s (180 k-points, light settings) and 57 s (32 k-points, spin-polarised) on 4 vCPUs (Intel Xeon).", "r²SCAN single point, 16 runs (spin-polarised): from 9 s (16 atoms, 192 k-points, light settings) to 2.8 min (64 atoms, 64 k-points, light settings) on 16 vCPUs, summing to 13 min.", "r²SCAN relaxation, 2 runs (16 atoms, 180 k-points, spin-polarised, 5 steps): 57 to 62 s each on 16 vCPUs (Intel Xeon).", "r²SCAN single point with band energies (16 atoms, 378 k-points, bands at 183 k-points, spin-polarised): 92 s on 16 vCPUs (Intel Xeon).", "r²SCAN single point with density of states (16 atoms, 108 k-points, 864-point k-mesh for the density of states, spin-polarised): 61 s on 16 vCPUs (Intel Xeon).", "r²SCAN+SOC single point with density of states (16 atoms, 108 k-points, 864-point k-mesh for the density of states): 3.8 min on 16 vCPUs (Intel Xeon).", "Together these used 5.9 vCPU-hours."]}}